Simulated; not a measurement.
{"formula": "CuGa2AsSe2", "space_group": "I-4m2", "property": "point defect", "of": {"defect": "Mg on Ga's site"}, "method": {"name": "r²SCAN supercell at one k-point, searched from several starting structures in PBEsol, corrected for its size, and set against HSE06's band edges", "program": "VASP 6.6.1, with our DFT code for the band edges and the permittivity, and pydefect 0.10.1 for the correction", "known_error": "Twenty-four acceptors' levels were 0.26 eV from measured ones on average, and mostly too deep; formation energies were 0.5 eV off for Schottky and Frenkel pairs, nearly all in halides, and a like calculation of neutral oxygen vacancies was 0.8 eV off."}, "notes": ["Only the nearest neighbours are listed, so longer bonds may be left out.", "The remaining notes are on the crystal's structure and ground state.", "r²SCAN puts Cu's and Ag's filled d levels too high, so such a compound's gap is typically 0.6 to 1.1 eV too narrow, and can close."], "caution": "Some of these results are doubtful; see the notes after them.", "structure": {"cell": {"a": 3.963, "c": 16.921}, "sites": [["Cu", "2a", 0, 0, 0], ["Ga", "4e", 0, 0, 0.3337], ["As", "2c", 0, 0.5, 0.25], ["Se", "4f", 0, 0.5, 0.5803]], "relaxed_in": "r²SCAN", "starting_structure": "a calculated one, made by putting other elements into a structure from the Materials Project or the Crystallography Open Database and relaxing it with the learned potential PET-OMat"}, "values": {"host_band_gap_eV": 0.89, "stable_charges": [0, -1], "transition_levels": [{"charges": "0/-1", "above_valence_band_eV": 0.05, "below_conduction_band_eV": 0.83, "kind": "shallow acceptor"}], "formation_energy_with_fermi_level_at_valence_band_top_eV": {"0": 1.18, "-1": 1.24}, "formation_energy_with_fermi_level_in_mid_gap_eV": 0.79, "growth_for_these_energies": {"favours_the_defect": "most", "chemical_potentials_from_elements_at_0_K_eV": {"Mg": -2.24, "Ga": -0.9}, "in_equilibrium_with": ["the phases into which the crystal would decompose, in its place", "elemental Cu", "solid CuAs₁₀ (structure by analogy)", "solid MgSe from the Materials Project"]}}, "ground_state": {"method": "r²SCAN", "program": "our DFT code", "energy_above_hull_meV_per_atom": 12, "magnetic_order": "none"}, "notes_on_the_results": {"notes": ["Charges from +1 to −1 were calculated, in a supercell of 54 atoms whose images lie 11.9 Å apart. There, at one mean-value k-point, away from Γ, VASP relaxed six defect structures with PBEsol, and then, with r²SCAN, the best at each charge that the defect held. A relaxation stops, often at its first step in the second functional, once it is predicted to gain under 4 meV more in the first or 8 meV in the second, and that gain is counted. One that runs out of steps may have up to 50 meV left. The size correction (after Kumagai and Oba) uses a static permittivity of 11.2 to 12.2 by axis, from our DFT code's perturbation theory with r²SCAN. That functional gives this crystal a direct gap of only 0.19 eV, so the permittivity is a rough one, from a coarse k-mesh that avoids the points of high symmetry.", "Aligned by the mean electrostatic potential, HSE06's valence-band top lies 0.51 eV below r²SCAN's, and its conduction-band bottom 0.19 eV above r²SCAN's, whose gap is 0.19 eV with the supercell's settings. Unless it is said below, a deep level stays put while those edges move, so its depth changes by that edge's shift.", "The level (0/−1) is shallow: no deeper state of its hole was found by a search that began in PBEsol, and a hydrogen-like model with a calculated band mass of 0.53 free-electron masses binds it by roughly 0.051 eV.", "At a charge of −1, it has 2 Se at 2.50 Å and 2 As at 2.55 Å, where Ga had 2 As at 2.44 Å and 2 Se at 2.46 Å, and lies 0.3 Å off the site.", "These energies put the crystal 12 meV per atom above its competing phases of other formulas, which is within the functional's error, so it is taken as level with them, which narrows the chemical potentials' range or fixes them."]}, "run_times": {"this_property": ["Our DFT code, r²SCAN single point (6 atoms, 64 k-points): 6 s on 4 vCPUs (AMD EPYC).", "Our DFT code, HSE06 single point with band energies, 2 runs (6 atoms, 147 k-points): 45 s (bands at 1 k-point) and 72 s (bands at 3 k-points) on 16 vCPUs (AMD EPYC).", "Our DFT code, HSE06 single point (6 atoms, 147 k-points): 40 s on 16 vCPUs (AMD EPYC).", "Our DFT code, r²SCAN single point with band energies (6 atoms, 144 k-points, bands at 4 k-points): 8 s on 4 vCPUs (AMD EPYC).", "Our DFT code, r²SCAN DFPT permittivity and Born charges with their ground state (6 atoms, 64 k-points): 4.4 min on 4 vCPUs (AMD EPYC).", "Our DFT code, r²SCAN DFPT Γ-point phonons with their ground state (6 atoms, 64 k-points): 14 min on 4 vCPUs (AMD EPYC).", "pydefect, finite-size charge corrections, 5 runs: 2 to 3 s each on 4 vCPUs, summing to 11 s.", "Its runs, timed or not, include those on the perfect crystal, and any on an element, but not those behind its hull of competing phases."]}}